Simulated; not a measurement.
{"formula": "Rb2CdSnSe4", "space_group": "I-42m", "property": "band gap", "method": {"name": "HSE06, without phonons or spin–orbit coupling, but for the values that name the coupling", "program": "dft", "known_error": "In our tests on 150 semiconductors to which it gave 1 to 4 eV, HSE06 missed the measured gap by 0.3 eV on average, and was up to about 1 eV too narrow in ionic ones."}, "notes": ["The change that spin–orbit coupling makes to the gap is from HSE06 made self-consistent with it.", "In our tests on 16 gaps under 4 eV, HSE06 with the coupling was 0.2 eV narrower than measured on average, and it can be 1 eV narrower in an ionic crystal."], "structure": {"cell": {"a": 8.259, "c": 7.007}, "sites": [["Rb", "4c", 0, 0.5, 0], ["Cd", "2a", 0, 0, 0], ["Sn", "2b", 0, 0, 0.5], ["Se", "8i", 0.1676, 0.1676, 0.2659]], "relaxed_in": "r²SCAN+rVV10", "starting_structure": "a calculated one, made by putting other elements into a structure from the Materials Project or the Crystallography Open Database and relaxing it with the learned potential PET-OMat"}, "values": {"band_gap_eV": 2.7, "gap_type": "direct", "valence_top_at": "Γ", "conduction_bottom_at": "Γ", "least_direct_gap_eV": 2.7, "band_gap_with_spin_orbit_eV": 2.56, "least_direct_gap_with_spin_orbit_eV": 2.56}, "ground_state": {"method": "r²SCAN+rVV10", "program": "dft", "energy_above_hull_meV_per_atom": 0, "band_gap_eV": 2.21, "band_gap_with_spin_orbit_eV": 2.08, "magnetic_order": "none"}, "run_times": {"this_property": ["HSE06 single point with band energies (8 atoms, 45 k-points, bands at 7 k-points): 14 s on 16 vCPUs (AMD EPYC).", "HSE06 single point (8 atoms, 3×3×3 k-mesh): 6 s on 16 vCPUs (AMD EPYC).", "HSE06+SOC single point (8 atoms, 3×3×3 k-mesh): 61 s on 16 vCPUs (Intel Xeon).", "Together these used 22 vCPU-minutes."]}}